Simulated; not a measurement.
{"formula": "TiNb4B6", "space_group": "Cmmm", "property": "orbital make-up of the electronic states", "method": {"name": "r²SCAN, with Löwdin's projections of the states", "program": "our DFT code", "known_error": "In our tests on 61 crystals, our DFT code and VASP agreed within 0.05 eV on a centre and 1 point on a share nine times in ten, but another choice of orbitals often changes a share by 10 to 60% of itself, and typically moves a centre by 0.1 eV, or by 0.3 for an early metal's d and 0.7 for a metal's p."}, "notes": ["Our DFT code projects the states on free atoms' orbitals, made orthogonal by Löwdin's method, and our own script averages over energy, so counts and shares are approximate.", "A shell's centre is the mean energy of the middle 80% of its filled states, over all its element's atoms, and its marks are the means around their 10% and 90% points. Its count includes its share of the bonds, so a formally empty shell has one too.", "Energies are from the Fermi level, and states are counted down to −17 eV. A shell may have gaps between its marks, so its centre is a mean and needn't be a level. Weight in a distant band can pull a mark far out, and the centre too.", "Densities of states are of both spins, and are converged to about 5%, except beside narrow peaks and in dips. Those at the Fermi level are averaged over about 0.1 eV, so beside a steep edge they take in its tail.", "The rest of the states lies in shells that aren't named, such as most elements' outer s, or in no orbital, as between the atoms. Most metals' empty p shells aren't projected on, so their neighbours' counts and shares take in part of that weight."], "structure": {"cell": {"a": 3.132, "b": 22.729, "c": 3.289}, "sites": [["Ti", "2a", 0, 0, 0], ["Nb", "4i", 0, 0.3869, 0], ["Nb", "4j", 0, 0.1938, 0.5], ["B", "4i", 0, 0.2722, 0], ["B", "4j", 0, 0.0797, 0.5], ["B", "4j", 0, 0.4616, 0.5]], "relaxed_in": "r²SCAN", "starting_structure": "a calculated one from the Open Quantum Materials Database"}, "values": {"filled_shells": {"Ti 3d": {"electrons_per_atom": 2.8, "centre_eV": -3.06, "lower_mark_eV": -7.9, "upper_mark_eV": -0.9}, "Nb 4d": {"electrons_per_atom": 4.1, "centre_eV": -3.14, "lower_mark_eV": -7.1, "upper_mark_eV": -1.0}, "B 2p": {"electrons_per_atom": 2.5, "centre_eV": -4.65, "lower_mark_eV": -9.0, "upper_mark_eV": -2.2}}, "states_at_the_fermi_level_per_eV_per_atom": 0.2, "mean_states_per_eV_per_atom_in_ranges_from_the_fermi_level": {"−1.5 to 0 eV": 0.24, "−0.3 to 0 eV": 0.15, "0 to 0.3 eV": 0.25, "0 to 1.5 eV": 0.34}, "shares_at_the_fermi_level_percent": {"Nb 4d": 67, "Ti 3d": 18, "B 2p": 12, "the rest": 3}, "states_at_the_fermi_level_per_eV_per_atom_of_its_element": {"Ti 3d": 0.39, "Nb 4d": 0.37, "B 2p": 0.044}}, "ground_state": {"method": "r²SCAN", "program": "our DFT code", "energy_above_hull_meV_per_atom": 14, "magnetic_order": "none"}, "notes_on_the_results": {"notes": ["Within 1.5 eV of the Fermi level the density of states, per eV and atom and averaged over about 0.1 eV, is highest (0.50) at the lower end of that range. Within 1.5 eV of the Fermi level it is lowest (0.14) at −0.25 eV."]}, "run_times": {"this_property": ["Our DFT code, r²SCAN single point with density of states (11 atoms, 11×11×11 k-mesh, 8,820-point k-mesh for the density of states): 48 s on 16 vCPUs (AMD EPYC)."]}}